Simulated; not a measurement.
{"formula": "Ba2ZnTeO6", "space_group": "Fm-3m", "property": "quasiparticle band gap", "method": {"name": "G₀W₀ from r²SCAN, without phonons or spin–orbit coupling, but for the values that name the coupling", "program": "dft", "known_error": "In our tests on 25 oxides such as SnO₂, CaO and LaAlO₃, G₀W₀ from r²SCAN missed 12 measured band gaps by 0.4 eV on average, either way, and lay 0.3 above 13 edges of absorption."}, "notes": ["G₀W₀ from r²SCAN falls short by 0.4 eV in AgI, 0.5 in ZnO and, at worst, 1.35 in CdF₂.", "For the gap with spin–orbit coupling, each band edge is moved as the coupling moves it in r²SCAN.", "Excitons absorb light below this gap: by some tens of meV in a covalent semiconductor, by up to several tenths of an eV in an oxide, and by 1 to 4 eV where molecular ions or separate groups, such as NO₂⁻ or VO₄³⁻, hold them.", "The DFT code gives the quasiparticle levels, and our own scripts extrapolate them in plane waves and k-points and interpolate them onto a denser mesh of k-points.", "Coordinates of k are in the reciprocal axes of the conventional cell."], "caution": "Some of these results are doubtful; see the notes after them.", "values": {"band_gap_eV": 3.11, "gap_type": "direct, or nearly so", "valence_top_at": "Γ", "conduction_bottom_at": "Γ", "least_direct_gap_eV": 3.11, "numerical_error_eV": 0.07, "quasiparticle_weight_at_valence_top": 0.77, "quasiparticle_weight_at_conduction_bottom": 0.83, "gap_between_the_same_states_in_r²SCAN_eV": 1.56, "gap_between_the_same_states_with_bare_exchange_eV": 10.9, "band_gap_with_spin_orbit_eV": 3.11, "least_direct_gap_with_spin_orbit_eV": 3.11}, "measured": ["Measured on Ba2ZnTeO6 (12-layer polytype, R-3m): band gap 3.52 eV (powder, UV-visible absorption)."], "structure": {"cell": {"a": 8.148}, "sites": [["Ba", "8c", 0.25, 0.25, 0.25], ["Zn", "4a", 0, 0, 0], ["Te", "4b", 0.5, 0.5, 0.5], ["O", "24e", 0.2617, 0, 0]], "relaxed_in": "r²SCAN", "starting_structure": "a calculated one from the Materials Project"}, "ground_state": {"method": "r²SCAN", "program": "dft", "energy_above_hull_meV_per_atom": 0, "band_gap_eV": 1.56, "band_gap_with_spin_orbit_eV": 1.56, "magnetic_order": "none"}, "notes_on_the_results": {"notes": ["Other k-points, in another valley or along a flat band, lie so near an edge in energy that whether the gap is direct is too close to tell. Taken at face value, the valence band is 0.02 eV lower at a point near k = (0.5, 0, 0) than at Γ.", "On 64 k-points, with the screening and the empty bands cut off at 100 eV, G₀W₀'s gap is an unconverged 2.77 eV. Extrapolating the mesh, from 16 and 64 points, changes that by +0.02 eV. Extrapolating the basis, by runs with harder PAW files and cutoffs of up to 400 eV on a coarser mesh, and by a remainder that is fitted to higher cutoffs in small cells, changes it by +0.32 eV. The numerical error is about ±0.07 eV, mostly from the basis.", "G₀W₀ more than doubles r²SCAN's gap, so it depends more than usual on that start. In our tests on 14 such crystals, a start from HSE06 gave 0.1 to 1.3 eV more, with a median of 0.45.", "Spin–orbit coupling changes r²SCAN's gap by under 0.02 eV."]}, "run_times": {"this_property": ["G₀W₀@r²SCAN quasiparticle energies with their ground state, 5 runs (10 atoms): from 9 s (4 k-points, 349 bands, 100 eV screening cutoff) to 37 s (4 k-points, 1,333 bands, 260 eV screening cutoff) on 4 vCPUs (AMD EPYC), summing to 96 s.", "G₀W₀@r²SCAN quasiparticle energies with their ground state (10 atoms, 4 k-points, 2,502 bands, 400 eV screening cutoff): 33 s on 16 vCPUs (AMD EPYC).", "r²SCAN single point with band energies (10 atoms, 4×4×4 k-mesh, bands at 4 k-points): 7 s on 4 vCPUs (AMD EPYC).", "r²SCAN+SOC single point with band energies (10 atoms, 4×4×4 k-mesh, with a search for the band edges over many further k-points): 9 s on 16 vCPUs (AMD EPYC).", "Together these used 18 vCPU-minutes."]}}